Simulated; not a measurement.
{"kind": "a ferroelectric domain wall's energy and its barrier to moving", "material": "Hf₀.₇₅Zr₀.₂₅O₂ (ordered, with one Zr in each 12-atom cell)", "phase": "the polar orthorhombic phase (Pca2₁), with its long axis a, its polar and spacer layers of oxygen stacked along b, and its polar axis c. Its non-polar parent is taken as the cubic fluorite", "condition": "on its own relaxed lattice", "wall": "180° wall on (100), with the tetragonal pattern reversed and the polar layers in register", "domains": "B is A under the operation (a,b,−c) about a cation's site of the cubic fluorite. The tetragonal pattern is the oxygen columns' alternating shift along a.", "route": "As the wall moves, the threefold oxygens pass through the cations' plane, into the next tetrahedron along c.", "method": "Plane-wave PAW DFT at 0 K, with no applied field and no zero-point energy, in our DFT code, whose builds are named with the runs below. The main method is r²SCAN+rVV10, on whose forces the structures were relaxed. The periodic cell has 120 sites and two walls, and is 52 Å long. Its first two vectors are the single domain's, and its third was free. The two domains were joined at a plane and relaxed, from 1 start. The learned potential PET-MAD then relaxed 15 shaken or shifted copies of one wall, and DFT tried 3 of the other forms that it found. The step is a climbing elastic band of 7 images, on which one wall moves by 5.24 Å to its next like place, everywhere at once. PET-MAD relaxed 4 starting paths, and DFT 1 of them, with steps that the potential proposed. For those starts and steps, a rough term for long-range electric fields was added to the potential. All that was done again in r²SCAN and PBEsol, each from its own relaxed crystal. The values in LDA and HSE06 are single points on the main method's structures, stretched to each one's own lattice, which tend to agree better than separate relaxations would. Our DFT code's energies are on a 4×4×1 k-mesh through Γ, where the relaxations had it shifted, at a cutoff of 540 eV (510 in HSE06). Its search for lower electronic states was on for each of those points, which were closed shells, without spin. A real wall moves far more easily, by small nuclei and with the help of heat.", "numerical_checks": "In a few early wurtzites and PbTiO₃, VASP's wall energies and barriers on the same structures lay within 3% of these. In 19 walls a search three times as wide changed no energy by over 0.1%, and lowered no barrier by over 3.4 mJ/m² (7%). In short cells of 17 wurtzites and PbTiO₃ the RPA's wall energies lay 3 to 14% over r²SCAN's, and its barriers within 9%. In AgI, CuI and CuBr its energies were 25 to 290% higher, and its barriers up to 41%. In nine fluorites its energies lay within 3%, but for the Pbca wall's, which were about 10 mJ/m² (35 to 71%) lower, and its barriers were up to 54% higher. In longer cells GaN's values moved by under 1%, and the energy and barrier of PbTiO₃'s 90° wall by 1.5 and 11%.", "series": ["Domain walls in Hf₀.₇₅Zr₀.₂₅O₂ (ordered, with one Zr in each 12-atom cell), on its own relaxed lattice, changing the wall", "The 180° wall on (100), with the tetragonal pattern reversed and the polar layers in register, moving so that the threefold oxygens pass through the cations' plane, into the next tetrahedron along c, in crystals of the fluorite family on their own lattices, changing the crystal"], "lab_check": "No measured wall energy, barrier or binding energy was found for HfO₂ or ZrO₂, so these values are unchecked. Of the first twelve 180° walls calculated in Hf₀.₅Zr₀.₅O₂, the main method's lowest is the one that is locally Pbca, which is the one that has been imaged (PMC8814215). That is a weak test, since earlier calculations agree. A preprint's line scans find more La at two of HfO₂'s walls than in the domains (arXiv:2603.15041), and our mark, set beforehand, was that La paired with a vacancy binds by over 0.05 eV at more than half of the walls. It does so at four of the six that were calculated, one of them by only 0.07 eV, and the other two give no binding, since the vacancy hops. That too is weak, as it tests only a sign, and our rule for telling a hop was settled after those runs.", "wall_energy_mJ_per_m2": {"r²SCAN+rVV10": 250.6, "r²SCAN": 278.1, "PBEsol": 248.5, "LDA": 246.6, "HSE06": 302.1}, "energy_of_the_higher_form_that_the_plain_join_relaxed_to_mJ_per_m2": {"r²SCAN+rVV10": 260.7, "LDA": 260.7, "HSE06": 305.9}, "barrier_to_one_step_mJ_per_m2": {"r²SCAN+rVV10": 50.6, "r²SCAN": 43.1, "PBEsol": 46.8, "LDA": 56.7, "HSE06": 46.1}, "agreement": "The methods agree on the sign of the wall's energy, and span 18% of the largest value. The methods agree on the sign of the barrier, and span 24% of the largest value.", "frame": "The wall lies in the xy plane, with the domain A above it and B below, and a step moves it upwards, so that B grows. From the non-polar parent, A's cations are shifted against its anions towards +x, and B's towards −x, and at a 90° wall both towards +z as well. A row is a line of atoms along x.", "in_r²SCAN+rVV10": {"single_domain": {"lattice_Å": {"a": 5.241, "b": 5.028, "c": 5.053}, "change_of_polarisation_as_the_wall_passes_by_Berry_phases_µC_per_cm2": 135.1}, "expansion_across_the_wall_pm": -5, "offset_of_A's_cation_lattice_from_B's_along_x_and_y_pm": [-21, -1], "rows_across_the_wall": {"columns": "element, height above the wall (Å), shift along x (Å) from the middle of its four cations in the cubic parent", "rows": ["O -7.7 0.572", "O -7.7 -0.002", "O -5.1 0.598", "O -5.1 0.001", "O -2.5 0.652", "O -2.5 -0.022", "O 0.1 -1.220", "O 0.1 0.005", "O 2.7 -0.635", "O 2.7 0.016", "O 5.4 -0.597", "O 5.4 0.000", "O 8.0 -0.572", "O 8.0 0.002"]}, "bonds_and_charges": {"about": "An ion's neighbours are the counter-ions within 1.27 times the mean of its three shortest bonds.", "in_a_domain": {"Hf": {"ions_by_number_of_neighbours": {"7": 3}, "shortest_mean_longest_bond_Å": [2.028, 2.144, 2.231], "least_and_most_Bader_charge": [2.73, 2.73]}, "O": {"least_and_most_Bader_charge": [-1.37, -1.35]}, "Zr": {"ions_by_number_of_neighbours": {"7": 1}, "shortest_mean_longest_bond_Å": [2.033, 2.159, 2.251], "least_and_most_Bader_charge": [2.69, 2.69]}}, "within_2.9_Å_of_the_wall": {"O": {"least_and_most_Bader_charge": [-1.37, -1.34]}, "Zr": {"ions_by_number_of_neighbours": {"7": 1}, "shortest_mean_longest_bond_Å": [2.027, 2.184, 2.386], "least_and_most_Bader_charge": [2.68, 2.68]}, "Hf": {"ions_by_number_of_neighbours": {"7": 3}, "shortest_mean_longest_bond_Å": [2.014, 2.151, 2.304], "least_and_most_Bader_charge": [2.72, 2.72]}}, "the_same_at_the_top_of_the_step": {"O": {"least_and_most_Bader_charge": [-1.37, -1.34]}, "Hf": {"ions_by_number_of_neighbours": {"6": 1, "7": 2}, "shortest_mean_longest_bond_Å": [1.997, 2.145, 2.314], "least_and_most_Bader_charge": [2.72, 2.73]}, "Zr": {"ions_by_number_of_neighbours": {"7": 1}, "shortest_mean_longest_bond_Å": [2.032, 2.159, 2.24], "least_and_most_Bader_charge": [2.69, 2.69]}}}, "step": {"wall's_area_in_the_cell_Å2": 25.4, "images'_energies_meV": [0, 35, 68, 80, 24, 63, 29, 26, 0], "share_of_the_step's_dipole_by_formal_charges": [0.0, 0.08, 0.21, 0.36, 0.53, 0.66, 0.77, 0.9, 1.0], "furthest_move": "O, by 1.02 Å", "field_that_would_tilt_every_image_below_the_start_to_first_order_MV_per_cm": 3.7}}, "in_r²SCAN": {"lattice_Å": {"a": 5.256, "b": 5.04, "c": 5.068}, "change_of_polarisation_as_the_wall_passes_by_Berry_phases_µC_per_cm2": 137.8}, "in_PBEsol": {"lattice_Å": {"a": 5.235, "b": 5.026, "c": 5.049}, "change_of_polarisation_as_the_wall_passes_by_Berry_phases_µC_per_cm2": 134.7}, "band_edges": {"about": "On the k-mesh, with the potentials lined up in the middles of the domains.", "r²SCAN+rVV10": {"gap_of_a_single_domain_eV": 4.701, "gap_of_the_cell_with_walls_eV": 4.521, "shifts_of_its_valence_and_conduction_edges_eV": [0.17, -0.01]}, "HSE06": {"gap_of_a_single_domain_eV": 5.82, "gap_of_the_cell_with_walls_eV": 5.641, "shifts_of_its_valence_and_conduction_edges_eV": [0.17, -0.01]}}, "structure_in_r²SCAN+rVV10": {"about": "The atoms within 5.5 Å of the plane where the domains were joined, in Å.", "cell": [[5.053, 0.0, 0.0], [0.0, 5.028, 0.0], [-0.075, -0.1, 52.31]], "atoms": ["Zr 0.116 -0.084 -5.048", "Hf 2.641 2.603 -5.388", "O 1.387 3.553 -3.835", "O 3.907 3.563 -3.982", "O -0.548 0.879 -3.240", "O 1.983 0.884 -4.526", "Hf 0.130 2.608 -2.429", "Hf 2.645 -0.096 -2.768", "O 1.371 3.995 -1.252", "O 3.890 3.942 -1.370", "O -0.439 1.687 -0.581", "O 1.995 1.640 -1.928", "Zr 0.137 -0.108 0.166", "Hf 2.642 2.586 -0.160", "O 1.288 3.340 1.310", "O 3.809 3.663 1.323", "O 0.316 0.735 2.056", "O 2.331 0.736 0.575", "Hf -0.074 2.581 2.778", "Hf 2.416 -0.127 2.447", "O 1.194 3.977 3.862", "O 3.712 3.930 3.977", "O 0.569 1.646 4.561", "O 3.035 1.637 3.223", "Zr -0.083 -0.102 5.385", "Hf 2.436 2.591 5.046"]}, "run_times": ["r²SCAN+rVV10 relaxation of the unit cell in our DFT code, with starts or steps proposed by the learned potential PET-MAD, and its Berry phases (12 atoms): 70 s on 8 vCPUs (AMD EPYC).", "r²SCAN+rVV10 relaxations and elastic bands of a clean wall in our DFT code, with starts or steps proposed by the learned potential PET-MAD and a rough term for long-range fields (120 atoms): 2,936 s on 16 vCPUs (AMD EPYC).", "r²SCAN+rVV10 single points in our DFT code, with a search for lower electronic states (120 atoms): 1,528 s on 16 vCPUs (Intel Xeon).", "LDA relaxation of the unit cell in our DFT code, with starts or steps proposed by the learned potential PET-MAD, and its Berry phases (12 atoms): 78 s on 8 vCPUs (AMD EPYC).", "LDA single points in our DFT code, with a search for lower electronic states (120 atoms): 433 s on 16 vCPUs (Intel Xeon).", "HSE06 relaxation of the unit cell in our DFT code, with starts or steps proposed by the learned potential PET-MAD (12 atoms): 181 s on 8 vCPUs (Intel Xeon).", "HSE06 single points in our DFT code, with a search for lower electronic states (120 atoms): 5,876 s on 32 vCPUs (Intel Xeon).", "r²SCAN relaxation of the unit cell in our DFT code, with starts or steps proposed by the learned potential PET-MAD, and its Berry phases (12 atoms): 200 s on 8 vCPUs (AMD EPYC).", "r²SCAN relaxations and elastic bands of a clean wall in our DFT code, with starts or steps proposed by the learned potential PET-MAD and a rough term for long-range fields (120 atoms): 4,453 s on 16 vCPUs (Intel Xeon).", "r²SCAN single points in our DFT code, with a search for lower electronic states (120 atoms): 1,269 s on 16 vCPUs (Intel Xeon).", "PBEsol relaxation of the unit cell in our DFT code, with starts or steps proposed by the learned potential PET-MAD, and its Berry phases (12 atoms): 93 s on 8 vCPUs (AMD EPYC).", "PBEsol relaxations and elastic bands of a clean wall in our DFT code, with starts or steps proposed by the learned potential PET-MAD and a rough term for long-range fields (120 atoms): 2,474 s on 16 vCPUs (AMD EPYC).", "PBEsol single points in our DFT code, with a search for lower electronic states (120 atoms): 668 s on 16 vCPUs (Intel Xeon)."]}